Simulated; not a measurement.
{"formula": "TlPbAcBr6", "space_group": "P4_2nm", "property": "relaxed structure and formation energy", "method": {"name": "r²SCAN+rVV10", "program": "dft", "known_error": "On compounds with a large volume per atom in our tests, it missed measured formation enthalpies by 0.06 eV per atom and volumes by 1.7% on average."}, "notes": ["A learned potential took the relaxation's first steps, and DFT finished it. No distortion of lower symmetry was looked for, except any that an order of spins or orbitals brings, so the crystal may be unstable against one.", "The values with spin–orbit coupling rest on a further run, with no atom moved. All the others leave it out. In our tests on four compounds of Pb, formation energies lay 0.12 eV per atom below measured enthalpies on average without the coupling, and 0.03 below with it.", "The hull is built from a list of measured and predicted phases of these elements, in the same method. Most of those were relaxed by a learned potential and then loosely by DFT, which in a few left the potential's cell as it was.", "Without spin–orbit coupling, which lowers free atoms of Tl, Pb, Bi and Po, the cohesive energy is too high.", "A label such as Br1 counts that element's sites, in the structure's order.", "The formation energy is relative to hcp Tl, fcc Pb, fcc Ac and solid Br₂.", "Our list of phases has no other structure of this formula, so none was compared.", "Actinium has no stable isotope, so this crystal is radioactive.", "Without spin–orbit coupling, the gap in r²SCAN+rVV10 of a halide of Tl or Pb is typically about 10% too narrow.", "With spin–orbit coupling a gap in r²SCAN+rVV10 is usually too narrow, so it needn't be nearer the real one than the gap without."], "structure": {"cell": {"a": 7.252, "c": 14.027}, "sites": [["Tl", "2a", 0, 0, 0], ["Pb", "2a", 0, 0, 0.3337], ["Ac", "2a", 0, 0, 0.667], ["Br", "4c", 0.1873, 0.1873, 0.4984], ["Br", "4c", 0.206, 0.206, 0.8228], ["Br", "4c", 0.2053, 0.2053, 0.1774]], "relaxed_in": "r²SCAN+rVV10", "before_relaxation": {"source": "a calculated one from the Alexandria database", "space_group": "P4_2nm", "cell": {"a": 7.387, "c": 14.196}, "sites": [["Tl", "2a", 0, 0, 0], ["Pb", "2a", 0, 0, 0.3335], ["Ac", "2a", 0, 0, 0.6675], ["Br", "4c", 0.1836, 0.1836, 0.4992], ["Br", "4c", 0.2058, 0.2058, 0.8202], ["Br", "4c", 0.2083, 0.2083, 0.1786]]}}, "values": {"formation_energy_eV_per_atom": -1.517, "energy_above_hull_meV_per_atom": 120, "cohesive_energy_eV_per_atom": 3.54, "band_gap_eV": 3.71, "gap_is_direct": false, "least_direct_gap_eV": 3.74, "density_g_per_cm3": 5.03, "volume_Å3_per_atom": 40.98, "magnetic_order": "none", "formation_energy_with_spin_orbit_eV_per_atom": -1.463, "band_gap_with_spin_orbit_eV": 2.92, "least_direct_gap_with_spin_orbit_eV": 3.06, "dimensions_of_bonding": 3, "is_polar": true, "nearest_neighbours_Å": {"Pb–Br": 3.0, "Ac–Br": 3.03, "Tl–Br": 3.21}, "neighbours": {"Tl": "6 Br (2 at 3.21 and 4 at 3.26 Å) [TlBr₆ octahedron, angles 80 to 99°]", "Pb": "6 Br (2 at 3.00, 2 at 3.02 and 2 at 3.04 Å) [PbBr₆ octahedron, angles 80 to 96°]", "Ac": "6 Br (2 at 3.03, 2 at 3.04 and 2 at 3.05 Å) [AcBr₆ octahedron, angles 78 to 97°]", "Br1": "1 Pb at 3.00 Å, 1 Ac at 3.05 Å and 1 Tl at 3.21 Å", "Br2": "1 Pb at 3.02 Å, 1 Ac at 3.04 Å and 1 Tl at 3.26 Å", "Br3": "1 Ac at 3.03 Å, 1 Pb at 3.04 Å and 1 Tl at 3.26 Å"}, "lowest_mixture_of_other_formulas": [{"formula": "AcBr3", "space_group": "P6_3/m", "share_of_atoms": 0.444, "formation_energy_eV_per_atom": -2.394, "structure_is_from": "the Materials Project"}, {"formula": "TlPb2Br5", "space_group": "P2_1/c", "share_of_atoms": 0.356, "formation_energy_eV_per_atom": -1.051, "structure_is_from": "the Materials Project"}, {"formula": "Tl3PbBr5", "space_group": "P2_12_12_1", "share_of_atoms": 0.2, "formation_energy_eV_per_atom": -1.0, "structure_is_from": "the Materials Project"}], "energy_above_that_mixture_meV_per_atom": 120}, "notes_on_the_results": {"notes": ["Through its 6 Br, Tl shares edges with 1 Pb and 1 Ac, and corners with 4 Pb and 4 Ac. Through its 6 Br, Pb shares edges with 1 Tl and 1 Ac, and corners with 4 Tl and 4 Ac. Through its 6 Br, Ac shares edges with 1 Tl and 1 Pb, and corners with 4 Tl and 4 Pb.", "No moments survive from a start with parallel spins.", "The band gap is indirect, from Γ to a point near k = (0.48, 0.03, 0.46). The least direct gap lies at Γ. Here k is in the reciprocal axes of the conventional cell."]}, "run_times": {"relaxation_and_ground_state": ["The learned potential PET-MAD, first guess at the structure, which DFT may not use (18 atoms): 18 s on 4 vCPUs (AMD EPYC).", "r²SCAN+rVV10 single point, 2 runs (18 atoms): 59 s (8 k-points) and 3.5 min (16 k-points, spin-polarised) on 4 vCPUs (Intel Xeon).", "r²SCAN+rVV10 relaxation, 2 runs (18 atoms): 61 s (75 k-points, 2 steps) and 1.9 min (16 k-points, 9 steps) on 16 vCPUs (Intel Xeon).", "r²SCAN+rVV10 single point with band energies, 3 runs (18 atoms, 16 k-points, bands at 15 k-points): 28 to 38 s each on 16 vCPUs (Intel Xeon), summing to 1.7 min.", "r²SCAN+rVV10 single point with band energies, 3 runs (18 atoms, 16 k-points): from 38 s to 2.0 min (both of those: bands at 7 k-points) on 4 vCPUs, summing to 4.3 min.", "r²SCAN+rVV10+SOC single point with band energies, 2 runs (18 atoms, 8 k-points): 1.8 min (bands at 10 k-points) and 25 min (with a search for the band edges over many further k-points) on 16 vCPUs.", "Together these used 8.9 vCPU-hours."]}}